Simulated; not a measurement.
{"formula": "KBrF6", "space_group": "R-3m", "property": "Bader charges", "method": {"name": "r²SCAN, with Bader's analysis of the density", "program": "our DFT code", "known_error": "In our tests on over 100 crystals, our DFT code's and VASP's mean charges of an element differed by 0.01 e in the median, and by about 0.3 e at most, in perchlorates, where our DFT code's match a calculation with all the electrons."}, "notes": ["A Bader charge is not an oxidation state: in a salt it's usually smaller, and in an alloy it also counts how the atoms share the space.", "Our own script averages the atoms' charges, and gives any maximum of the density on a bond between two like atoms of a non-metal or metalloid to those atoms.", "The remaining notes are on the crystal's structure and ground state.", "The gap of a halide in r²SCAN is typically 25 to 35% too narrow, by our tests."], "structure": {"cell": {"a": 7.583, "c": 7.282}, "sites": [["K", "3a", 0, 0, 0], ["Br", "3b", 0, 0, 0.5], ["F", "18h", 0.1149, 0.8851, 0.6538]], "relaxed_in": "r²SCAN", "starting_structure": "a calculated one from the Alexandria database"}, "values": {"mean_charges_e": {"K": 0.93, "Br": 2.42, "F": -0.56}, "mean_basin_volumes_Å3": {"K": 19.4, "Br": 9.1, "F": 15.4}}, "ground_state": {"method": "r²SCAN", "program": "our DFT code", "energy_above_hull_meV_per_atom": 0, "magnetic_order": "none"}, "notes_on_the_results": {"notes": ["The remaining notes are on the crystal's structure and ground state.", "The crystal's relaxation began in space group C2/m with 8 atoms in the primitive cell, and ended within 0.03 Å of the higher symmetry of space group R-3m."]}, "run_times": {"this_property": ["Our DFT code, r²SCAN single point with Bader charges (8 atoms, 336 k-points): 16 s on 4 vCPUs (Intel Xeon)."]}}